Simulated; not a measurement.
{"formula": "ErSCl", "space_group": "Pmmn", "property": "Bader charges", "method": {"name": "r²SCAN+rVV10, with Bader's analysis of the density", "program": "our DFT code", "known_error": "In our tests on ten compounds of lanthanides with 4f in the core, our DFT code's charge on the lanthanide was 0.03 to 0.08 e higher than VASP's, and no other element's differed by more."}, "notes": ["A Bader charge is not an oxidation state: in a salt it's usually smaller, and in an alloy it also counts how the atoms share the space.", "Our own script averages the atoms' charges, and gives any maximum of the density on a bond between two like atoms of a non-metal or metalloid to those atoms.", "The remaining notes are on the crystal's structure and ground state.", "Er is calculated as trivalent, with its 4f electrons held in the core, so their moment and levels are left out. Its PAW file is pslibrary's, regenerated with an added f projector that was set by agreement with VASP.", "The gap in r²SCAN+rVV10 is usually too narrow, but the 4f levels that are left out, above all Pr's and Tb's, can really lie inside a wide gap, and make the real one narrower still."], "structure": {"origin_choice": 2, "cell": {"a": 3.926, "b": 5.295, "c": 7.424}, "sites": [["Er", "2a", 0.25, 0.25, 0.153], ["S", "2b", 0.25, 0.75, 0.099], ["Cl", "2b", 0.25, 0.75, 0.6121]], "relaxed_in": "r²SCAN+rVV10", "starting_structure": "a calculated one from the Materials Project"}, "values": {"mean_charges_e": {"Er": 2.04, "S": -1.31, "Cl": -0.73}, "mean_basin_volumes_Å3": {"Er": 14.6, "S": 30.1, "Cl": 32.2}}, "ground_state": {"method": "r²SCAN+rVV10", "program": "our DFT code", "energy_above_hull_meV_per_atom": 0, "magnetic_order_without_4f_moments": "none"}, "run_times": {"this_property": ["Our DFT code, r²SCAN+rVV10 single point with Bader charges (6 atoms, 240 k-points): 15 s on 4 vCPUs (AMD EPYC)."]}}